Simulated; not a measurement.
{"formula": "Ag3CuS2", "space_group": "I4_1/amd", "property": "an insulator's band gap by Slater's half-occupation idea, a semilocal stand-in for GW", "method": {"name": "the DFT-1/2 method, starting from the crystal as relaxed in r²SCAN", "program": "VASP 6.6.1; Quantum ESPRESSO 7.5 for the free atoms' tabulated potentials", "run_in": "PBEsol-1/2", "in_general": "Ferreira, Marques and Teles's method (2008) adds to PBEsol the change in an atom's potential on losing half an electron, cut off to give the widest gap. It is self-consistent, without spin–orbit coupling. Against Tran and Blaha's measured gaps (2017), ours average 0.3 eV too wide for 32 semiconductors (at worst 1.0), and too narrow for five wide-gap oxides (0.5), seven wide-gap halides (1.0), and copper(I) oxide and halides (0.9). Quantum ESPRESSO's atomic code gives that change in the potential, and VASP the levels. Our own scripts trim the change, add it to the PAW data, choose the shells and radii, and find the band edges.", "caveats": ["The compounds of copper(I) that we compared with measurement have much Cu d at the top too. On average the gaps of three halides and an oxide came out 0.9 eV too narrow, and those of six chalcopyrites with S, Se or Te 0.3 eV.", "Its base functional and its rule for d shells were kept here partly because the alternatives overshot measured gaps further, and this crystal may have been among those compared."]}, "values": {"band_gap_in_PBEsol-1/2_in_eV": 1.17, "excess_of_the_least_direct_gap_over_the_band_gap_in_PBEsol-1/2_in_eV": 0}, "structure": {"origin_choice": 2, "cell": {"a": 8.537, "c": 12.064}, "sites": [["Ag", "8c", 0, 0, 0], ["Ag", "16g", 0.3153, 0.5653, 0.875], ["Cu", "8e", 0, 0.25, 0.2245], ["S", "16h", 0, -0.0023, 0.2131]], "relaxed_in": "r²SCAN", "starting_structure": "a measured one from the Crystallography Open Database"}, "notes_on_the_results": {"notes": ["Band gap in PBEsol-1/2, by VASP, on the structure that r²SCAN gave: 1.17 eV, direct, at Γ.", "In plain PBEsol, the valence top's projection on the atoms' orbitals is 45% Ag d, 42% S p and 13% Cu d. Half an electron was taken from each of Ag 4d and S 3p.", "The radii were scanned on a coarser k-mesh, where plain PBEsol gives a gap of 0.08 eV. Each shell was scanned with the other kept shells corrected. With Ag 4d's potential cut off at 0.95, 1.11 and 1.29 Å, the gap is 1.12, 1.17 and 1.08 eV, against 0.57 without it, so 1.09 Å was taken, at the peak of a curve through those. With S 3p's potential cut off at 1.56, 1.83 and 2.14 Å, the gap is 1.09, 1.17 and 1.08 eV, against 0.53 without it, so 1.82 Å was taken, at the peak of a curve through those. With Cu 3d's potential cut off at 1.35, 1.58 and 1.85 Å, the gap is 1.13, 1.13 and 1.10 eV, against 1.17 without it, so it was left out.", "With the correction, the projection is 37% S p, 33% Ag d and 30% Cu d at the valence top, and 47% Cu d, 23% S s and 18% Ag s at the conduction bottom. The compounds of copper(I) that we compared with measurement have much Cu d at the top too. On average the gaps of three halides and an oxide came out 0.9 eV too narrow, and those of six chalcopyrites with S, Se or Te 0.3 eV.", "Band gap in r²SCAN itself, by our DFT code in the ground state: 0.47 eV, direct, at Γ."]}, "run_times": {"this_calculation": ["VASP, PBEsol-1/2 ground state and band-edge search, with the coarser runs that choose the correction (24 atoms, 75 k-points): 42 min on 16 vCPUs (AMD EPYC)."]}}